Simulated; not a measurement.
{"material": "amorphous Fe₄₉Co₂₀Al₁₆B₁₅", "nominal_atomic_percent": {"Al": 16.0, "B": 15.0, "Co": 20.0, "Fe": 49.0}, "how_its_cells_were_made": "The learned potential PET-OMat-S 1.0 cooled 4 melts of about 100 atoms (starting temperature 2500 to 2700 K) at 68 to 74 K/ps, with its pressure corrected to DFT's, to 45% of their starting temperature, and then to 300 K in a few ps. VASP, in r²SCAN at one k-point, with collinear spin from a ferromagnetic start, then relaxed each glass's atoms and volume at 0 K. So fast a quench leaves more disorder than a real glass has, and the composition may really crystallise or unmix.", "cell": "Number 2 of 4. One cell's values scatter about the glass's.", "atoms_in_the_cell": {"Al": 16, "B": 15, "Co": 21, "Fe": 50}, "structure": {"method": "A learned potential's quench, relaxed in r²SCAN by VASP.", "cubic_cell_side_angstrom": 10.417, "positions_angstrom": {"Al": [[1.17, 5.94, 0.36], [6.31, 9.82, 8.34], [9.07, 5.82, 10.06], [3.86, 0.04, 9.84], [4.03, 4.2, 0.54], [7.37, 6.91, 5.59], [1.66, 3.25, 1.22], [8.35, 9.74, 1.02], [4.06, 6.82, 6.62], [1.65, 1.71, 9.4], [6.2, 5.65, 9.92], [4.6, 9.63, 4.28], [3.21, 5.54, 2.86], [8.81, 7.97, 2.98], [4.03, 2.64, 8.79], [5.45, 4.16, 4.49]], "B": [[1.36, 6.16, 4.61], [6.68, 8.73, 4.38], [2.22, 5.21, 7.49], [9.17, 4.36, 3.64], [0.54, 9.67, 0.17], [8.31, 1.08, 4.8], [1.62, 10.32, 6.34], [5.89, 1.48, 1.86], [3.2, 1.05, 3.06], [1.63, 3.16, 4.97], [7.34, 3.76, 7.39], [4.39, 6.98, 8.98], [4.7, 10.29, 6.66], [5.93, 3.93, 8.45], [9.86, 1.65, 8.79]], "Co": [[0.54, 8.28, 4.65], [5.9, 4.99, 6.62], [2.17, 4.24, 9.38], [9.29, 3.19, 7.47], [3.01, 9.1, 6.07], [5.66, 8.6, 6.14], [9.7, 5.64, 1.99], [2.37, 6.81, 8.77], [7.78, 3.7, 9.38], [0.6, 1.25, 7.24], [4.08, 8.76, 8.19], [7.17, 2.54, 5.79], [9.93, 7.9, 0.7], [6.18, 0.19, 0.31], [9.74, 9.97, 9.05], [0.27, 5.21, 8.26], [7.7, 2.88, 3.54], [0.17, 0.35, 4.92], [10.39, 7.59, 8.79], [0.63, 4.72, 6.0], [5.46, 5.97, 1.89]], "Fe": [[2.04, 0.39, 1.22], [9.24, 0.84, 3.0], [9.72, 6.2, 4.37], [8.19, 8.59, 7.3], [3.15, 0.78, 7.5], [5.23, 6.84, 4.21], [7.41, 5.66, 3.36], [7.82, 8.03, 9.56], [10.19, 1.21, 0.62], [2.55, 1.29, 5.15], [3.01, 4.86, 5.4], [8.04, 1.13, 9.47], [1.55, 7.05, 6.58], [5.77, 3.55, 2.18], [5.4, 8.27, 0.03], [10.12, 3.49, 9.95], [2.2, 8.45, 0.39], [1.15, 7.14, 2.63], [0.01, 9.19, 6.82], [3.19, 3.14, 3.53], [0.96, 4.44, 3.49], [9.86, 2.69, 4.98], [3.68, 6.49, 0.38], [8.68, 0.79, 6.95], [2.02, 3.1, 7.13], [1.73, 9.4, 8.55], [8.36, 4.6, 5.62], [4.48, 10.18, 1.89], [2.92, 7.45, 4.49], [5.11, 1.72, 3.76], [2.26, 9.67, 3.53], [3.89, 1.92, 1.24], [8.06, 5.72, 7.9], [9.64, 6.83, 6.58], [5.98, 2.65, 10.38], [6.92, 0.12, 3.21], [7.54, 6.91, 1.22], [1.13, 1.73, 3.13], [4.66, 2.19, 6.2], [9.78, 3.14, 2.15], [3.69, 7.95, 2.3], [6.19, 8.39, 2.41], [8.59, 9.33, 5.06], [6.15, 7.22, 7.95], [7.85, 1.91, 1.31], [4.22, 5.05, 8.33], [6.31, 1.89, 7.96], [6.51, 0.32, 5.69], [7.76, 4.4, 1.25], [0.28, 9.51, 2.35]]}}, "density": {"method": "The volume that VASP's r²SCAN gave after the learned potential's quench.", "known_error": "Against 31 measured amorphous metals it was 3% high on average, and its root-mean-square error in a change was 9%.", "g_per_cm3": 6.79}}